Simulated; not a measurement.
{"formula": "C16H10O4", "space_group": "P-1", "property": "orbital make-up of the electronic states", "method": {"name": "r²SCAN+rVV10, with Löwdin's projections of the states", "program": "our DFT code", "known_error": "In our tests on 61 crystals, our DFT code and VASP agreed within 0.05 eV on a centre and 1 point on a share nine times in ten, but another choice of orbitals often changes a share by 10 to 60% of itself, and typically moves a centre by 0.1 eV, or by 0.3 for an early metal's d and 0.7 for a metal's p."}, "notes": ["Our DFT code projects the states on free atoms' orbitals, made orthogonal by Löwdin's method, and our own script averages over energy, so counts and shares are approximate.", "A shell's centre is the mean energy of the middle 80% of its filled states, over all its element's atoms, and its marks are the means around their 10% and 90% points. Its count includes its share of the bonds, so a formally empty shell has one too.", "Energies are from the valence-band top, and states are counted down to −12 eV. A shell may have gaps between its marks, so its centre is a mean and needn't be a level. Weight in a distant band can pull a mark far out, and the centre too.", "The shares of the highest filled and the lowest empty state are means over any states that are degenerate with them. Those within 0.3 eV can differ, since a flatter band nearby can outweigh that state.", "The rest of the states lies in shells that aren't named, such as most elements' outer s, or in no orbital, as between the atoms.", "The remaining notes are on the crystal's structure and ground state.", "In a crystal of molecules, the gap in r²SCAN+rVV10 was typically 35 to 45% narrower than by G₀W₀ in our tests."], "caution": "Some of these results are doubtful; see the notes after them.", "structure": {"cell": {"a": 6.71, "b": 7.576, "c": 10.994, "alpha": 77.31, "beta": 78.85, "gamma": 88.07}, "sites": [["C", "2i", 0.016, 0.3899, 0.3564], ["C", "2i", 0.0317, 0.0968, 0.155], ["C", "2i", 0.0288, 0.3987, 0.832], ["C", "2i", 0.0408, 0.7907, 0.4487], ["C", "2i", 0.0437, 0.6992, 0.0395], ["C", "2i", 0.0947, 0.1925, 0.0276], ["C", "2i", 0.099, 0.4829, 0.2373], ["C", "2i", 0.1655, 0.8874, 0.7891], ["C", "2i", 0.1867, 0.5912, 0.5875], ["C", "2i", 0.2365, 0.3816, 0.7746], ["C", "2i", 0.2481, 0.6878, 0.9771], ["C", "2i", 0.2999, 0.181, 0.967], ["C", "2i", 0.3023, 0.7823, 0.8548], ["C", "2i", 0.3157, 0.4798, 0.6499], ["C", "2i", 0.3682, 0.2703, 0.8449], ["C", "2i", 0.4687, 0.9045, 0.6582], ["H", "2i", 0.0104, 0.254, 0.6281], ["H", "2i", 0.0643, 0.9369, 0.4271], ["H", "2i", 0.1412, 0.0173, 0.2038], ["H", "2i", 0.255, 0.459, 0.197], ["H", "2i", 0.3592, 0.6069, 0.0233], ["H", "2i", 0.402, 0.1002, 0.0215], ["H", "2i", 0.4745, 0.4672, 0.6093], ["H", "2i", 0.4338, 0.9759, 0.3613], ["H", "2i", 0.4933, 0.1727, 0.4161], ["H", "2i", 0.5262, 0.2611, 0.7996], ["O", "2i", 0.1064, 0.2615, 0.4362], ["O", "2i", 0.2283, 0.7036, 0.4698], ["O", "2i", 0.2612, 0.9607, 0.6677], ["O", "2i", 0.4891, 0.791, 0.7777]], "relaxed_in": "r²SCAN+rVV10", "starting_structure": "a measured one from the Crystallography Open Database"}, "values": {"filled_shells": {"C 2p": {"electrons_per_atom": 2.6, "centre_eV": -5.82, "lower_mark_eV": -10.3, "upper_mark_eV": -1.5}, "H 1s": {"electrons_per_atom": 0.7, "centre_eV": -6.63, "lower_mark_eV": -10.0, "upper_mark_eV": -3.4}, "O 2p": {"electrons_per_atom": 4.3, "centre_eV": -5.88, "lower_mark_eV": -10.1, "upper_mark_eV": -2.2}}, "shares_within_0.3_eV_of_the_valence_band_top_percent": {"C 2p": 76, "O 2p": 20, "H 1s": 2, "the rest": 1}, "shares_within_0.3_eV_of_the_conduction_band_bottom_percent": {"C 2p": 89, "O 2p": 6, "H 1s": 1, "the rest": 5}, "shares_of_the_highest_filled_state_percent": {"C 2p": 82, "O 2p": 15, "H 1s": 2, "the rest": 1}, "shares_of_the_lowest_empty_state_percent": {"C 2p": 86, "O 2p": 6, "H 1s": 1, "the rest": 6}}, "ground_state": {"method": "r²SCAN+rVV10", "program": "our DFT code", "energy_above_hull_meV_per_atom": 271, "magnetic_order": "none"}, "notes_on_the_results": {"notes": ["What a shell has below the lowest energy that is counted, as in the 2s bands of N, O and F, is left out, so its count can be short. That limit may run through a band here, so the marks and centres of C 2p and O 2p may depend on it.", "The remaining notes are on the crystal's structure and ground state.", "Its volume ends 7% smaller than in the measured structure from which it began. The calculation leaves out thermal and zero-point expansion."]}, "run_times": {"this_property": ["Our DFT code, r²SCAN+rVV10 single point with density of states (60 atoms, 48 k-points, 432-point k-mesh for the density of states): 4.0 min on 16 vCPUs (Intel Xeon)."]}}